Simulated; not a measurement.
{"formula": "K3CdB5O10", "space_group": "P2_1/c", "property": "an insulator's quasiparticle gap, with spin–orbit coupling", "method": {"name": "G₀W₀ with spin–orbit coupling, starting from the crystal as relaxed in r²SCAN", "program": "dft", "run_in": "G₀W₀ with spin–orbit coupling", "as_run": ["G₀W₀ from r²SCAN, by the DFT code, on the structure that r²SCAN relaxed in the DFT code, with the screening's full dependence on frequency and without phonons. Each band edge is then moved as spin–orbit coupling moves it in r²SCAN."], "by_quantity": ["band gap, least direct gap: G₀W₀ from r²SCAN, plus r²SCAN's shift by spin–orbit coupling"], "in_general": "One step of many-body perturbation theory corrects the band edges, usually r²SCAN's. With elements beyond Ni, each then moves as spin–orbit coupling moves it in r²SCAN. Excitons and phonons are left out. On 23 heavy-atom crystals it missed measured gaps by 0.2 eV on average and 0.9 at worst, mostly too wide. Beyond those, CsF's was 0.8 too narrow. Copper's filled d levels make gaps about 1 eV too narrow, probably partly because our basis is incomplete. The DFT code calculates the quasiparticle levels, and r²SCAN's with and without the coupling. Our own scripts extrapolate the first in plane waves and k-points, interpolate them onto the crystal's denser bands, and add the coupling's effect.", "caveats": ["No parameter was fitted to measurement, but r²SCAN is G₀W₀'s usual start here because it came nearest to measured gaps in tests, which may have included this crystal."]}, "notes": ["G₀W₀ from r²SCAN, by the DFT code, on the structure that r²SCAN relaxed in the DFT code, with the screening's full dependence on frequency and without phonons. Each band edge is then moved as spin–orbit coupling moves it in r²SCAN."], "caution": "Some of these results are doubtful; see the notes after them.", "structure": {"cell": {"a": 7.563, "b": 18.825, "c": 8.364, "beta": 120.75}, "sites": [["K", "4e", 0.1064, 0.0778, 0.132], ["K", "4e", 0.1334, 0.0636, 0.6959], ["K", "4e", 0.3076, 0.7471, 0.0735], ["Cd", "4e", 0.4113, 0.5891, 0.3638], ["B", "4e", 0.0251, 0.1858, 0.3461], ["B", "4e", 0.2748, 0.2178, -0.0123], ["B", "4e", 0.3558, 0.5718, 0.9839], ["B", "4e", 0.3765, 0.565, 0.7007], ["B", "4e", 0.4003, 0.1544, 0.5513], ["O", "4e", 0.07, 0.2415, 0.8836], ["O", "4e", 0.1619, 0.6667, 0.2866], ["O", "4e", 0.1802, 0.1372, 0.4466], ["O", "4e", 0.2748, 0.5462, 0.0815], ["O", "4e", 0.2811, 0.5457, 0.8017], ["O", "4e", 0.3275, 0.5279, 0.5452], ["O", "4e", 0.3057, 0.1477, 0.0033], ["O", "4e", 0.4298, 0.2319, 0.5656], ["O", "4e", 0.5024, 0.6246, 0.0487], ["O", "4e", 0.5067, 0.6226, 0.7608]], "relaxed_in": "r²SCAN", "starting_structure": "a measured one from the Crystallography Open Database"}, "values": {"band_gap_by_G₀W₀_plus_r²SCAN's_shift_by_spin–orbit_coupling_in_eV": 7.11, "least_direct_gap_by_G₀W₀_plus_r²SCAN's_shift_by_spin–orbit_coupling_in_eV": 7.16, "excess_of_the_least_direct_gap_over_the_band_gap_by_G₀W₀_plus_r²SCAN's_shift_by_spin–orbit_coupling_in_eV": 0.06}, "notes_on_the_results": {"notes": ["Band gap in G₀W₀, with spin–orbit coupling: 7.11 eV, indirect, from the zone-boundary point k = (0.5, 0.5, −0.5) to Γ. The least direct gap is 7.16 eV, at Γ. Other k-points, in another valley or along a flat band, lie so near an edge in energy that whether the gap is direct is too close to tell. Here k is in the reciprocal axes of the conventional cell. Without the coupling the band gap is 7.11 eV. The steps and the error that follow are of that gap.", "In r²SCAN, G₀W₀'s two edge states lie 4.51 eV apart. With bare exact exchange in place of r²SCAN's exchange and correlation they would lie 14.0 eV apart, so screening takes back 6.9 eV. The quasiparticles' weights Z are 0.80 at the top and 0.87 at the bottom.", "Convergence: 6 k-points, with the screening and the empty bands cut off at 100 eV, give an unconverged 6.53 eV. Extrapolating the mesh, from 3 and 6 points, changes that by 0.00 eV. Extrapolating the basis, by runs with harder PAW files and cutoffs of up to 260 eV on a coarser mesh, and by a remainder that is fitted to higher cutoffs in small cells, changes it by +0.58 eV. An edge lies between the mesh's points, where the correction is interpolated. The numerical error is about ±0.09 eV, mostly from the basis."], "on_the_method": {"caveats": ["An edge lies between the mesh's points, where the correction is interpolated. The numerical error is about ±0.09 eV, mostly from the basis."], "uncertainty_of_the_calculation": {"band gap": "0.09 eV"}}}, "run_times": {"this_calculation": ["G₀W₀@r²SCAN quasiparticle energies with their ground state, 4 runs (76 atoms): from 71 s (1 k-point, 5,170 bands, 165 eV screening cutoff) to 4.7 min (1 k-point, 9,987 bands, 260 eV screening cutoff) on 60 vCPUs (AMD EPYC), summing to 8.9 min.", "G₀W₀@r²SCAN quasiparticle energies with their ground state, 2 runs (76 atoms, 1 k-point): 60 s (2,568 bands, 100 eV screening cutoff) and 67 s (2,744 bands, 105 eV screening cutoff) on 16 vCPUs.", "r²SCAN single point with band energies, 2 runs (76 atoms, 10 k-points): 10 s (bands at 3 k-points) and 12 s (bands at 2 k-points) on 16 vCPUs (AMD EPYC).", "r²SCAN+SOC single point with band energies (76 atoms, 10 k-points, with a search for the band edges over many further k-points): 85 s on 16 vCPUs (AMD EPYC).", "Together these used 9.9 vCPU-hours."]}}